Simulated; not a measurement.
{"step": "HCOOH* → HCOO* + H*", "covered_by": "PF3*, 3 in the cell, or 3.0 a nm²", "face": "Rh(111)", "about": "Part of a network of reactions for the thermal atomic layer deposition of Rh on itself. The slab was cut from the crystal at rev-vdW-DF2's lattice (a = 3.811 Å), and is 6.6 Å thick, with its lowest 50% of atoms held. In rev-vdW-DF2's tests of this slab with Cl, CO and an adatom, a finer k-mesh than the energies' moved an energy of adsorption by up to 0.01 eV (0.6%), a wider cell (where the site was the same) by 0.04 eV (2.1%), and more held layers by 0.06 eV (3.0%), where the percentages are of those energies' mean size. The clean slab has no moment in rev-vdW-DF2, but r²SCAN+rVV10 has a magnetic state that is 3 meV an atom lower, which isn't used.", "method": "Plane-wave PAW DFT in our DFT code. rev-vdW-DF2 made the structures and vibrations, from starts that learned potentials proposed, and r²SCAN+rVV10, optB88-vdW and RPBE are single points on those structures. optB88-vdW is close kin to rev-vdW-DF2, so their agreement shows little. RPBE has no dispersion, so it binds large fragments too weakly, to the slab and to each other. A star marks what is adsorbed. Energies are electronic, with no zero-point energy unless they say so. PET-MAD ran with D3 dispersion. The slab is Rh64, with its lowest 32 atoms held, in a cell of 1.01 nm² by 25 Å, with a dipole correction. Its k-mesh is 2×2 shifted for structures and 3×3 shifted for energies, which are extrapolated from a Gaussian smearing of 0.2 eV. Each energy had a search for lower electronic states. rev-vdW-DF2's also tested for a magnet, and the other methods have spin only where it found one. In a bond or a structure the slab's atoms are marked (s) and the layer's (l), and z is from the slab's highest atom under the layer alone. Atoms count as bonded within 1.22 times the sum of their covalent radii plus 0.1 Å, and hollows of different stacking aren't told apart. Wavenumbers are with the slab held still, so by the reduced mass the stretch of a bond to one of its atoms is too low, by up to about half where that atom is much the lighter. The layer is held still too, so the stretch of a heavy atom's bond to one of its light atoms can be several times too low. The layer's copies are spectators, and whatever the equation names is added to them. Every structure has that same count, which stay whole on the slab but are arranged anew, and its energy is taken against the layer alone, as its own search arranged it, which needn't be the lowest way. What is added can squeeze the spectators into the rest of a small cell, which can cost more than on a wide face at this coverage. Only a metal atom that is added, bare or in a complex, may bond to spectators, and not if one of its ligands is their like. Any other bond to one counts as another species, and so as another step. Whether such a layer would form, or last at a process's temperature, isn't tested here. Each reactant and product is at its lowest found, in a cell of its own with the whole layer.", "the_layer_alone_in_rev-vdW-DF2": {"copies_by_their_bonds": {"P to 1 Rh": 3}}, "search": "The learned potential PET-MAD began 18 scans and 40 guesses with the bonds half made, tried tops in 112 further arrangements of the spectators, and refined the lowest. DFT tried 3 of its lowest paths, and a lower one may exist. Moves between sites, of the spectators too, are taken to be faster than the step.", "known_errors": ["Against 15 barriers of small molecules on Ru, Rh, Ir and NiAl, derived from measurements (three are those of functionals that match molecular beams, one of them RPBE), the mean absolute error was 0.41 eV (46% of the mean size) in rev-vdW-DF2, 0.50 (55%) in r²SCAN+rVV10, 0.35 (39%) in optB88-vdW and 0.16 (18%) in RPBE. On average rev-vdW-DF2 put the 7 from the gas 0.56 eV (77%) too low, the 5 splittings on the surface 0.29 eV (31%) too low and the 3 recombinations 0.28 eV (22%) too high. In rev-vdW-DF2, 29 differences between them of over 0.2 eV (0.87 on average) were 58% off, and 86% had the right sign. So rev-vdW-DF2 missed our pass mark (0.2 eV and 25%, with differences under 50% off and 85% right in sign). RPBE met it. Trends between faces are barely tested. No measured case had a halogen, a precursor or a large ligand, or was on Mo or a silicide.", "That check is of clean faces. Among spectators only two values were checked, water's binding among O on Ru and CO's barrier to burning among O on Rh (with 0.44 of a layer, against the measured 0.5), and the mean absolute error was 0.18 eV (20% of the mean size) in rev-vdW-DF2, 0.33 (37%) in r²SCAN+rVV10, 0.18 (21%) in optB88-vdW and 0.27 (30%) in RPBE. These are too few for a pass.", "A lower arrangement may exist. A fragment that is no step's reactant has seldom had such a start.", "Of 161 random states and tops on covered faces, a search twice as long from another seed found one lower by over 0.1 eV for 29 (18%), by 1.12 eV at most, and only a higher one for 25. It found one for 1 of the 2 that had none.", "In 14 random cases with no spin in the narrower cells, VASP's r²SCAN+rVV10 gave the saddles' heights over their two ends within 0.008 eV of this program's on average (1.0% of their mean size), and 0.04 eV at worst."], "outcome": "The top is a saddle that was converged on DFT's forces, with a negative curvature along its mode. DFT relaxations from its two sides gave the structures before and after it. Those could stop at 0.05 eV/Å, so either may be a shelf and no true minimum.", "top_above_the_reactants_eV": {"covered": {"rev-vdW-DF2": 0.44, "r²SCAN+rVV10": 0.44, "optB88-vdW": 0.46, "RPBE": 0.55, "range": "0.11 eV, 23% of their mean size (0.02 eV without RPBE)"}}, "top_above_the_free_molecule_eV": {"covered": {"rev-vdW-DF2": -0.37, "r²SCAN+rVV10": -0.58, "optB88-vdW": -0.42, "RPBE": 0.52, "range": "1.10 eV, 233% of their mean size (0.21 eV without RPBE)", "signs": "differ, but only by RPBE's"}, "clean": {"rev-vdW-DF2": -0.34, "r²SCAN+rVV10": -0.53, "optB88-vdW": -0.36, "RPBE": 0.38}}, "top_above_the_products_eV": {"covered": {"rev-vdW-DF2": 1.03, "r²SCAN+rVV10": 1.19, "optB88-vdW": 1.03, "RPBE": 0.92, "range": "0.27 eV, 26% of their mean size (0.16 eV without RPBE)"}, "clean": {"rev-vdW-DF2": 1.02, "r²SCAN+rVV10": 1.19, "optB88-vdW": 1.02, "RPBE": 0.88}}, "reaction_energy_eV": {"covered": {"rev-vdW-DF2": -0.59, "r²SCAN+rVV10": -0.76, "optB88-vdW": -0.57, "RPBE": -0.37, "range": "0.39 eV, 68% of their mean size (0.19 eV without RPBE)", "signs": "agree"}}, "rise_of_the_top_from_the_clean_face_eV": {"rev-vdW-DF2": -0.03, "r²SCAN+rVV10": -0.05, "optB88-vdW": -0.06, "RPBE": 0.15, "range": "0.21 eV, of values near zero (0.03 eV without RPBE)", "signs": "differ, but only by RPBE's"}, "rates": {"about": "By transition-state theory, at kT/h over the highest in free energy of the top and the two sides, with no tunnelling, diffusion or count of equivalent paths. Where two fragments meet, a constant is per site, and is to be multiplied by both coverages. The adsorbate's atoms vibrate harmonically on a rigid slab, with imaginary modes and those under 50 cm⁻¹ raised to that, which understates the entropy of what is loosely bound. They leave out the layer's own vibrations and the entropy of its arrangements.", "°C": [200, 300, 400], "forward": {"rev-vdW-DF2_zero_point_change_to_the_top_eV": -0.2, "rev-vdW-DF2_prefactor_over_the_top_at_300_°C_per_s": "5.2e+12", "log10_rate_constant_per_s": {"rev-vdW-DF2": [10.1, 10.6, 11.0], "r²SCAN+rVV10": [10.1, 10.7, 11.0], "optB88-vdW": [9.8, 10.4, 10.8], "RPBE": [8.9, 9.7, 10.2], "range": [1.2, 1.0, 0.8], "range_without_RPBE": [0.3, 0.3, 0.2]}}, "backward": {"rev-vdW-DF2_zero_point_change_to_the_top_eV": -0.09, "rev-vdW-DF2_prefactor_over_the_top_at_300_°C_per_s": "3.0e+13", "log10_rate_constant_per_s": {"rev-vdW-DF2": [3.4, 5.2, 6.5], "r²SCAN+rVV10": [1.6, 3.8, 5.3], "optB88-vdW": [3.3, 5.2, 6.5], "RPBE": [4.6, 6.2, 7.4], "range": [3.0, 2.4, 2.1], "range_without_RPBE": [1.8, 1.4, 1.2]}}, "from_the_gas": {"about": "Of an ideal gas that is trapped at every collision, and then either leaves or takes this step, on 15 sites a nm². It assumes a free way to where the path begins, which may be a ready hole in the layer, so the real chance may be orders of magnitude lower.", "collisions_per_site_and_s_at_10_Pa": [12000.0, 11000.0, 10000.0], "log10_chance_per_collision_if_the_way_in_is_free": {"rev-vdW-DF2": [0.0, -0.1, -0.2], "r²SCAN+rVV10": [0.0, 0.0, 0.0], "optB88-vdW": [0.0, 0.0, -0.1], "RPBE": [-7.8, -7.0, -6.4], "range": [7.8, 7.0, 6.4], "range_without_RPBE": [0.0, 0.1, 0.2]}}}, "in_rev-vdW-DF2": {"apart": {"HCOOH*": "O to 1 Rh", "H*": "H to 3 Rh", "HCOO*": "O to 1 Rh (×2)"}, "along_the_path": {"before": {"eV_against_the_top_on_the_structures_mesh": -0.43, "parting_O4–H5_Å": 1.02, "bonded": "O to 1 Rh"}, "top": {"eV_against_the_top_on_the_structures_mesh": 0.0, "parting_O4–H5_Å": 1.55, "bonded": "O to 1 Rh; H to 2 Rh"}, "after": {"eV_against_the_top_on_the_structures_mesh": -0.98, "parting_O4–H5_Å": 3.38, "bonded": "O to 1 Rh (×2); H to 3 Rh"}}, "at_the_top": {"bonds_to_the_slab_Å": {"O1–Rh(s)": [2.07], "H5–Rh(s)": [1.82, 1.85]}, "own_bonds_Å": {"O1–C2": 1.28, "C2–H3": 1.11, "C2–O4": 1.25}, "bader_charge_e": -0.37, "bader_charges_e": {"O1": -1.07, "C2": 1.58, "H3": 0.09, "O4": -1.07, "H5": 0.1}, "work_function_eV": {"the_layer_alone": 5.61, "with_it": 5.45}, "wavenumbers_cm-1": "471i 61 80 112 252 307 375 560 703 766 965 1277 1307 1522 2913", "to_the_nearest_spectators_Å": ["O4–F(l) 3.10", "C2–F(l) 3.17", "O1–F(l) 3.29"], "structure_Å": "O1 0.00 0.00 1.97; C2 -0.20 0.95 2.80; H3 -0.24 0.63 3.86; O4 -0.34 2.18 2.56; H5 0.05 2.45 1.08; Rh(s) 0.05 0.20 -0.09; Rh(s) -1.32 2.55 -0.16; Rh(s) 1.39 2.56 -0.15; F(l) -1.36 5.08 2.94; F(l) 2.83 1.91 2.91; F(l) -2.91 -1.22 2.90"}}, "doubts": ["The barrier to getting through the layer from the gas has no estimate here, and may be what limits this step."], "run_times": ["a search for a fragment's layers with the learned potential PET-MAD (96 atoms): 1,648 s on 16 vCPUs (AMD EPYC).", "anneals by molecular dynamics, and relaxations with a learned potential, and not DFT (76 atoms): 96 s on one shared H100.", "relaxations with a learned potential, and not DFT (76 atoms): 1 s on one shared H100.", "rev-vdW-DF2 relaxation of a slab in our DFT code, 4 runs (76 atoms): 60 to 144 s each on 16 vCPUs (AMD EPYC).", "rev-vdW-DF2 single point on a slab in our DFT code, with a search for lower electronic states, 4 runs (76 to 81 atoms): 34 to 654 s each on 16 vCPUs (AMD EPYC, Intel Xeon).", "a search for a fragment's poses with the learned potential PET-MAD (69 atoms): 564 s on 16 vCPUs (AMD EPYC).", "a search for a step's saddles with the learned potential PET-MAD, 2 runs (69 to 81 atoms): 804 to 1,858 s each on 16 vCPUs (AMD EPYC, Intel Xeon).", "a search for a fragment's poses among spectators with the learned potential PET-MAD (81 atoms): 436 s on 16 vCPUs (Intel Xeon).", "rev-vdW-DF2 search for a saddle and its ends in our DFT code, with the learned potential PET-MAD choosing the steps (81 atoms): 1,453 s on 16 vCPUs (Intel Xeon).", "r²SCAN+rVV10 single point on a slab in our DFT code, with a search for lower electronic states, 2 runs (76 to 81 atoms): 227 to 245 s each on 16 vCPUs (AMD EPYC, Intel Xeon).", "optB88-vdW single point on a slab in our DFT code, with a search for lower electronic states, 2 runs (76 to 81 atoms): 82 to 100 s each on 16 vCPUs (AMD EPYC).", "RPBE single point on a slab in our DFT code, with a search for lower electronic states, 2 runs (76 to 81 atoms): 60 to 65 s each on 16 vCPUs (AMD EPYC).", "rev-vdW-DF2 force constants of an adsorbate by finite differences in our DFT code (81 atoms): 617 s on 16 vCPUs (AMD EPYC)."]}